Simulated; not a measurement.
{"formula": "Pt15AgZn4", "space_group": "P4/mmm", "property": "plasma frequency and Fermi velocity", "method": {"name": "r²SCAN", "program": "The DFT code and BoltzTraP2 26.3.1", "known_error": "In our tests on 28 metals, its plasma frequencies missed the measured ones by 13% in the median and were mostly too high, most of all in the magnets Fe and FeSn, at 1.7 and 2.6 times the measured."}, "notes": ["BoltzTraP2 interpolated the bands from 8330 irreducible k-points. The sums over the Fermi surface are at 300 K, without spin–orbit coupling. The plasma frequency is Drude's, unscreened. All electrons are taken to have one mean free path λ, which isn't calculated. Correlations that make electrons heavier are left out."], "structure": {"cell": {"a": 3.914, "c": 19.514}, "sites": [["Pt", "1a", 0, 0, 0], ["Pt", "2e", 0, 0.5, 0.5], ["Pt", "2g", 0, 0, 0.2028], ["Pt", "2g", 0, 0, 0.4005], ["Pt", "4i", 0, 0.5, 0.1045], ["Pt", "4i", 0, 0.5, 0.3016], ["Ag", "1c", 0.5, 0.5, 0], ["Zn", "2h", 0.5, 0.5, 0.2027], ["Zn", "2h", 0.5, 0.5, 0.4013]], "relaxed_in": "r²SCAN", "starting_structure": "a calculated one from the Alexandria database"}, "values": {"plasma_frequency_eV": 5.24, "rms_fermi_velocity_1e5_m_per_s": 4.33, "resistivity_times_mean_free_path_1e-16_ohm_m2": 8.87, "lowest_plasma_frequency_eV": 4.89, "highest_plasma_frequency_eV": 5.41, "resistivity_times_mean_free_path_along_best_axis_1e-16_ohm_m2": 8.17, "resistivity_times_mean_free_path_along_worst_axis_1e-16_ohm_m2": 10.7}, "ground_state": {"method": "r²SCAN", "program": "dft", "energy_above_hull_meV_per_atom": 14, "magnetic_order": "none"}, "notes_on_the_results": {"notes": ["The plasma frequency is 5.41 eV in the ab plane and 4.89 along c, with a root mean square of 5.24. On their own k-mesh, these sums have 0.84 states per eV and atom at the Fermi level.", "The resistivity times λ is 8.17 × 10⁻¹⁶ Ω m² in the ab plane and 10.7 along c, with a harmonic mean of 8.87."]}, "run_times": {"this_property": ["r²SCAN single point with band energies, 34 runs (20 atoms, 144 k-points): from 15 s (bands at 44 k-points) to 2.1 min (bands at 556 k-points) on 16 vCPUs (Intel Xeon), summing to 45 min.", "BoltzTraP2, band interpolation and Boltzmann transport, 6 runs (20 atoms, 15 bands): from 4 s (200 irreducible k-points) to 79 s (3,125 irreducible k-points) on 4 vCPUs (AMD EPYC), summing to 2.0 min.", "BoltzTraP2, band interpolation and Boltzmann transport (20 atoms, 15 bands, 8,330 irreducible k-points): 3.5 min on 32 vCPUs (AMD EPYC).", "Together these used 14 vCPU-hours."]}}